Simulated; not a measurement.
{"fragment": "cyclo[CH(O)CHCHCHCHCH]", "formula": "C6H6O", "face": "Rh(211)", "about": "Part of a network of reactions for the thermal atomic layer deposition of Rh on itself. The slab was cut from the crystal at rev-vdW-DF2's lattice (a = 3.811 Å), and is 8.4 Å thick, with its lowest 50% of atoms held. It has (111) terraces three atoms wide, between (100) steps. In rev-vdW-DF2's tests of this slab with Cl, CO and an adatom, a finer k-mesh than the energies' moved an energy of adsorption by up to 0.02 eV (1.3%), a wider cell (where the site was the same) by 0.006 eV (0.4%), and more held layers by 0.03 eV (1.7%), where the percentages are of those energies' mean size. The clean slab has no moment in rev-vdW-DF2, but r²SCAN+rVV10 has a magnetic state that is 2 meV an atom lower, which isn't used.", "method": "Plane-wave PAW DFT. rev-vdW-DF2 made the structures and vibrations, from starts that learned potentials proposed, and r²SCAN+rVV10, optB88-vdW and RPBE are single points on those structures. optB88-vdW is close kin to rev-vdW-DF2, so their agreement shows little, and RPBE has no dispersion, so it binds large fragments too weakly. A star marks what is adsorbed. Each fragment is alone in its cell on a clean face, where a film that grows is crowded and rough. Energies are electronic, with no zero-point energy unless they say so. The slab is Rh72, with its lowest 36 atoms held, in a cell of 1.07 nm² by 25 Å, with a dipole correction. Its k-mesh is 2×2 shifted for structures and 3×3 for energies, which are extrapolated from a Gaussian smearing of 0.2 eV. Each energy had a search for lower electronic states. rev-vdW-DF2's also tested for a magnet, and the other methods have spin only where it found one. Free molecules and solids were relaxed in rev-vdW-DF2 too, in cells and meshes of their own, and each method has one cutoff for them and the slab. Atoms count as bonded within 1.22 times the sum of their covalent radii plus 0.1 Å, and hollows of different stacking aren't told apart. Wavenumbers are with the slab held still, so by the reduced mass the stretch of a bond to one of its atoms is too low, by up to about half where that atom is much the lighter.", "search": "The learned potential PET-MAD relaxed 112 starts, which were made by docking it at random sites. It then tried 96 changes to the lowest. Another learned potential relaxed 144 more starts. DFT relaxed 5 of the proposed structures.", "known_errors": ["Against 9 binding energies of H, O and small molecules on Ru, Rh and Ir, derived from measurements, the mean absolute error was 0.33 eV (29% of the mean size) in rev-vdW-DF2, 0.49 (43%) in r²SCAN+rVV10, 0.33 (29%) in optB88-vdW and 0.29 (25%) in RPBE. In rev-vdW-DF2, all of them were too strong. RPBE's error is mostly that of NH₃ and two alkanes, which it binds too weakly or not at all. In rev-vdW-DF2, 7 differences between them of over 0.2 eV (0.61 on average) were 25% off, and 100% had the right sign. So rev-vdW-DF2 missed our pass mark (0.2 eV and 25%, with differences under 50% off and 85% right in sign). Trends between faces are barely tested. No measured case had a halogen, a precursor or a large ligand, or was on Mo or a compound.", "A random 75 early fragments were searched again, about three times as hard and from another seed. In rev-vdW-DF2 that found a state over 0.1 eV lower (3% of a mean formation energy) in 6 of them, by at most 0.8 eV. The larger ones among them had had about 50 to 65 starts on PET-MAD, where later ones have 112."], "first_starts_that_became_something_else_on_PET-MAD": {"cyclo[C(O)CHCHCHCHCH]* + H*": 26, "cyclo[CCHCH(O)CHCHCH]* + H*": 9, "[CH]1[CH][CH][CH]2[O][CH]2[CH]1*": 3, "cyclo[C(O)CHCCHCHCH]* + 2 H*": 2, "others": 9}, "formation_energy_eV": {"reaction": "H2O(g) + 6 CH4(g) → cyclo[CH(O)CHCHCHCHCH]* + 10 H2(g)", "rev-vdW-DF2": 5.04, "r²SCAN+rVV10": 5.62, "optB88-vdW": 5.05, "RPBE": 7.64, "range": "2.60 eV, 45% of their mean size (0.58 eV without RPBE)", "signs": "agree"}, "in_rev-vdW-DF2": {"bonded": "O to 1 Rh; C to 1 Rh (×5)", "bonds_to_the_slab_Å": {"O1–Rh(s)": [1.95], "C4–Rh(s)": [2.13], "C6–Rh(s)": [2.25], "C8–Rh(s)": [2.15], "C10–Rh(s)": [2.28], "C12–Rh(s)": [2.18]}, "own_bonds_Å": {"O1–C2": 1.42, "C2–C4": 1.52, "C4–C6": 1.42, "C6–C8": 1.47, "C8–C10": 1.46, "C2–C12": 1.52, "C10–C12": 1.42}, "bader_charge_e": -0.52, "bader_charges_e": {"O1": -0.91, "C2": 0.54, "C4": -0.09, "C6": -0.1, "C8": -0.07, "C10": -0.08, "C12": -0.08}, "work_function_eV": {"clean": 5.15, "with_it": 4.66}, "d_band_centre_of_the_bonded_atoms_when_clean_eV": -1.73, "largest_move_of_a_slab_atom_Å": 0.21, "wavenumbers_cm-1": "100 108 123 300 310 360 370 452 462 467 533 558 650 751 793 807 836 859 900 908 944 955 999 1050 1104 1119 1247 1259 1277 1341 1352 1371 1426 2801 2928 2989 3021 3034 3037", "poses_and_their_eV_above_it_on_the_structures_mesh": [["O to 1 Rh; C to 1 Rh (×5)", 0.0], ["O to 2 Rh; C to 1 Rh (×5)", 0.12], ["O to 1 Rh; C to 1 Rh (×5)", 0.2], ["O to 2 Rh; C to 1 Rh (×5)", 0.22], ["O to 2 Rh; C to 2 Rh; H to 1 Rh; C to 1 Rh (×4)", 0.47]], "structure_Å": "O1 0.00 0.00 1.96; C2 0.34 -1.32 2.35; H3 0.11 -1.38 3.44; C4 1.83 -1.55 2.15; H5 2.47 -0.85 2.68; C6 2.33 -2.85 1.85; H7 3.34 -3.12 2.19; C8 1.44 -3.95 1.44; H9 1.71 -4.96 1.76; C10 0.02 -3.64 1.35; H11 -0.67 -4.49 1.28; C12 -0.51 -2.36 1.64; H13 -1.58 -2.28 1.83; Rh(s) 0.15 0.28 0.04; Rh(s) 2.29 -1.48 0.07; Rh(s) 1.91 -4.05 -0.65; Rh(s) -0.22 -2.36 -0.52"}, "run_times": ["a search for a fragment's poses with the learned potential PET-MAD (85 atoms): 1,005 s on 16 vCPUs (Intel Xeon).", "relaxations with a learned potential, and not DFT (85 atoms): 30 s on one shared H100.", "rev-vdW-DF2 relaxation of a slab, 6 runs (72 to 85 atoms): 34 to 279 s each on 16 vCPUs (AMD EPYC, Intel Xeon).", "rev-vdW-DF2 single point on a slab, with a search for lower electronic states, 3 runs (72 to 85 atoms): 25 to 643 s each on 16 vCPUs (AMD EPYC, Intel Xeon).", "r²SCAN+rVV10 single point on a slab, with a search for lower electronic states, 2 runs (72 to 85 atoms): 122 to 556 s each on 16 vCPUs (AMD EPYC, Intel Xeon).", "optB88-vdW single point on a slab, with a search for lower electronic states, 2 runs (72 to 85 atoms): 38 to 94 s each on 16 vCPUs (AMD EPYC, Intel Xeon).", "RPBE single point on a slab, with a search for lower electronic states, 2 runs (72 to 85 atoms): 29 to 92 s each on 16 vCPUs (AMD EPYC).", "rev-vdW-DF2 force constants of an adsorbate by finite differences in the DFT code, 3 runs (85 atoms): 514 to 1,327 s each on 16 vCPUs (AMD EPYC, Intel Xeon)."]}